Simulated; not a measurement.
{"formula": "Ge3Ir2Se3", "space_group": "R-3", "property": "Mössbauer parameters", "of": {"nucleus": "193Ir"}, "method": {"name": "r²SCAN", "program": "dft", "known_error": "These runs use's own PAW data, which differ from the ground state's."}, "notes": ["Spin–orbit coupling is left out, which can move the gradients at and beside Ir. In our tests it moved some heavy elements' by next to nothing, and Bi's in Bi₂Se₃ by over half.", "Where the asymmetry is near 1, the signs and Vzz's axis say little."], "values": {"sites": {"Ir1": {"isomer_shift_mm_per_s": -0.23, "quadrupole_splitting_mm_per_s": -0.44, "Vzz_1e21_V_per_m2": -2.83, "asymmetry": 0, "Vzz_axis": "along c"}, "Ir2": {"isomer_shift_mm_per_s": -0.2, "quadrupole_splitting_mm_per_s": 0.2, "Vzz_1e21_V_per_m2": 1.15, "asymmetry": 0.99}}, "mean_isomer_shift_mm_per_s": -0.21}, "structure": {"cell": {"a": 12.154, "c": 14.968}, "sites": [["Ge", "18f", 0.01, 0.1718, 0.3402], ["Ge", "18f", 0.0614, 0.6048, 0.6069], ["Ir", "6c", 0, 0, 0.2532], ["Ir", "18f", 0.001, 0.4974, 0.749], ["Se", "18f", 0.0241, 0.187, 0.8344], ["Se", "18f", 0.051, 0.5965, 0.0967]], "relaxed_in": "r²SCAN", "starting_structure": "a calculated one from the Materials Project"}, "ground_state": {"method": "r²SCAN", "program": "dft", "energy_above_hull_meV_per_atom": 0, "magnetic_order": "none"}, "notes_on_the_results": {"notes": ["The parameters are for atoms at rest. Velocities are for the γ ray of 73 keV. The splitting has the sign of eQVzz, for the ground level's tabulated quadrupole moment Q of +751 mb (Stone, IAEA, INDC(NDS)-0833, 2021). A site's number counts its element's sites in the structure's order.", "At Ir2 the asymmetry is so near 1 that the quadrupole splitting and Vzz have no sign.", "By Löwdin's projections in the DFT code, Ir1's d orbitals hold 8.02 electrons, and dxy + dx²−y² − (dxz + dyz)/2 − dz² is −0.06, with z along the axis of Vzz; Ir2's d orbitals hold 8.03 electrons, and dxy + dx²−y² − (dxz + dyz)/2 − dz² is −0.01, with z along the axis of Vzz. These counts move charge from anions to cations, so they compare only between sites with like neighbours, and to about 0.03 electron. A positive imbalance makes Vzz more positive, but uneven p orbitals, which aren't counted, often outweigh it.", "The isomer shift is against Ir metal, from the density at the nucleus by a straight line that is fitted to the measured shifts of 7 sites. So few sites make the known error itself unsure, and five of them are complex ions, which we calculated in salts of our own choice.", "The remaining notes are on the crystal's structure and ground state.", "At its size, the gap in r²SCAN is typically 20 to 40% too narrow, by our tests, and can be under half the real one."]}, "run_times": {"this_property": ["r²SCAN single point with electric field gradients (32 atoms, 54 k-points): 82 s on 4 vCPUs (Intel Xeon).", "r²SCAN single point (32 atoms, 54 k-points): 30 s on 16 vCPUs (AMD EPYC).", "Together these used 13 vCPU-minutes."]}}